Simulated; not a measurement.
{"step": "CH3CH* → CH3C* + H*", "face": "Mo₃Si(110)", "about": "Part of a network of reactions for the thermal atomic layer deposition of Mo3Si on itself. The slab was cut from the crystal at rev-vdW-DF2's lattice (a = 4.891 Å), and is 6.7 Å thick, with its lowest 44% of atoms held and Si outermost. In rev-vdW-DF2 it had the lowest surface energy of 15 endings of 5 low-index faces that aren't polar, each in its smallest cell, at chemical potentials midway between those of the film's equilibria with its two neighbouring solids. In rev-vdW-DF2's tests of this slab with Cl, CO and an adatom, a finer k-mesh than the energies' moved an energy of adsorption by up to 0.008 eV (0.5%), a wider cell (where the site was the same) by 0.005 eV (0.3%), and more held layers by 0.05 eV (3.1%), where the percentages are of those energies' mean size.", "method": "Plane-wave PAW DFT in our DFT code. rev-vdW-DF2 made the structures and vibrations, from starts that learned potentials proposed, and r²SCAN+rVV10, optB88-vdW and RPBE are single points on those structures. optB88-vdW is close kin to rev-vdW-DF2, so their agreement shows little, and RPBE has no dispersion, so it binds large fragments too weakly. A star marks what is adsorbed. Each fragment is alone in its cell on a clean face, where a film that grows is crowded and rough. Energies are electronic, with no zero-point energy unless they say so. The slab is Mo48Si24, with its lowest 32 atoms held, in a cell of 1.35 nm² by 22.5 Å, with a dipole correction. Its k-mesh is 2×2 shifted for structures and 3×3 shifted for energies, which are extrapolated from a Gaussian smearing of 0.2 eV. Each energy had a search for lower electronic states. rev-vdW-DF2's also tested for a magnet, and the other methods have spin only where it found one. Wavenumbers are with the slab held still, so by the reduced mass the stretch of a bond to one of its atoms is too low, by up to about half where that atom is much the lighter. Reactants and products are each at their lowest found, and apart, from runs that aren't among those timed here. Atoms count as bonded within 1.22 times the sum of their covalent radii plus 0.1 Å, and hollows of different stacking aren't told apart.", "search": "The learned potential PET-MAD began 18 scans and 40 guesses with the bonds half made, and refined the lowest, which it also tried at 24 other places. Another learned potential climbed from 32 copies of the lowest tops. DFT tried 2 of the lowest paths, and a lower one may exist. Moves between sites and conformers are taken to be faster than the step. One calculator jumped between all these structures, which is the likely cause of any warning on its trajectory's energy.", "known_errors": ["Against 15 barriers of small molecules on Ru, Rh, Ir and NiAl, derived from measurements (three are those of functionals that match molecular beams, one of them RPBE), the mean absolute error was 0.41 eV (46% of the mean size) in rev-vdW-DF2, 0.50 (55%) in r²SCAN+rVV10, 0.35 (39%) in optB88-vdW and 0.16 (18%) in RPBE. On average rev-vdW-DF2 put the 7 from the gas 0.56 eV (77%) too low, the 5 splittings on the surface 0.29 eV (31%) too low and the 3 recombinations 0.28 eV (22%) too high. In rev-vdW-DF2, 29 differences between them of over 0.2 eV (0.87 on average) were 58% off, and 86% had the right sign. So rev-vdW-DF2 missed our pass mark (0.2 eV and 25%, with differences under 50% off and 85% right in sign). RPBE met it. Trends between faces are barely tested. No measured case had a halogen, a precursor or a large ligand, or was on Mo or a silicide.", "A random 162 steps were searched again on PET-MAD alone, about three times as hard and from another seed. In rev-vdW-DF2 its top was over 0.1 eV lower (about 14% of a typical barrier) in 24, and that much higher in 11. Only 10 of the lower ones were converged saddles that lead to the products, and those were at most 0.5 eV lower.", "As a test of the program alone, VASP made r²SCAN+rVV10 single points on the same structures for 1099 steps of smaller fragments without spin. Its barriers differed from our DFT code's by a mean 0.004 eV (0.6% of their mean size), and by at most 0.03."], "outcome": "The top is a saddle that was converged on DFT's forces, with a negative curvature along its mode. DFT relaxations from its two sides gave the structures before and after it. Those could stop at 0.05 eV/Å, so either may be a shelf and no true minimum.", "top_above_the_reactants_eV": {"rev-vdW-DF2": 0.41, "r²SCAN+rVV10": 0.49, "optB88-vdW": 0.45, "RPBE": 0.48, "range": "0.08 eV, 17% of their mean size (0.08 eV without RPBE)"}, "reaction_energy_eV": {"rev-vdW-DF2": 0.23, "r²SCAN+rVV10": 0.28, "optB88-vdW": 0.33, "RPBE": 0.35, "range": "0.12 eV, 40% of their mean size (0.10 eV without RPBE)", "signs": "agree"}, "rates": {"about": "By transition-state theory, at kT/h over the highest in free energy of the top and the two sides, with no tunnelling, diffusion or count of equivalent paths. Where two fragments meet, a constant is per site, and is to be multiplied by both coverages. The adsorbate's atoms vibrate harmonically on a rigid slab, with imaginary modes and those under 50 cm⁻¹ raised to that, which understates the entropy of what is loosely bound.", "°C": [200, 300, 400], "forward": {"rev-vdW-DF2_zero_point_change_to_the_top_eV": -0.13, "rev-vdW-DF2_prefactor_over_the_top_at_300_°C_per_s": "5.9e+12", "log10_rate_constant_per_s": {"rev-vdW-DF2": [9.7, 10.3, 10.7], "r²SCAN+rVV10": [8.8, 9.6, 10.1], "optB88-vdW": [9.2, 9.9, 10.4], "RPBE": [9.0, 9.7, 10.2], "range": [0.9, 0.7, 0.6], "range_without_RPBE": [0.9, 0.7, 0.6]}}, "backward": {"rev-vdW-DF2_zero_point_change_to_the_top_eV": -0.02, "rev-vdW-DF2_prefactor_over_the_top_at_300_°C_per_s": "6.2e+12", "log10_rate_constant_per_s": {"rev-vdW-DF2": [11.1, 11.4, 11.7], "r²SCAN+rVV10": [10.6, 11.1, 11.3], "optB88-vdW": [11.6, 11.8, 12.0], "RPBE": [11.6, 11.8, 12.0], "range": [1.0, 0.7, 0.7], "range_without_RPBE": [1.0, 0.7, 0.7]}}}, "in_rev-vdW-DF2": {"apart": {"CH3CH*": "C to 1 Mo and 1 Si", "CH3C*": "C to 2 Mo and 1 Si", "H*": "H to 3 Mo"}, "along_the_path": {"before": {"eV_against_the_top_on_the_structures_mesh": -0.36, "parting_C1–H2_Å": 1.17, "bonded": "C to 2 Mo and 1 Si; H to 1 Mo"}, "top": {"eV_against_the_top_on_the_structures_mesh": 0.0, "parting_C1–H2_Å": 1.76, "bonded": "C to 2 Mo and 1 Si; H to 1 Mo"}, "after": {"eV_against_the_top_on_the_structures_mesh": -0.23, "parting_C1–H2_Å": 2.77, "bonded": "C to 2 Mo and 1 Si; H to 1 Mo and 1 Si"}}, "at_the_top": {"bonds_to_the_slab_Å": {"C1–Si(s)": [1.87], "C1–Mo(s)": [2.14, 2.33], "H2–Mo(s)": [1.73]}, "own_bonds_Å": {"C1–C3": 1.51, "C3–H4": 1.1, "C3–H5": 1.1, "C3–H6": 1.1}, "bader_charge_e": -1.21, "bader_charges_e": {"C1": -1.11, "H2": -0.19, "C3": 0.05, "H4": 0.02, "H5": 0.01, "H6": 0.01}, "work_function_eV": {"clean": 4.7, "with_it": 4.53}, "d_band_centre_of_the_bonded_atoms_when_clean_eV": -0.28, "largest_move_of_a_slab_atom_Å": 0.16, "wavenumbers_cm-1": "570i 153 157 220 296 402 476 547 988 1000 1096 1346 1419 1426 1835 2913 2970 2984", "structure_Å": "C1 0.00 0.00 1.06; H2 1.61 -0.68 1.26; C3 -0.21 -0.14 2.54; H4 -1.20 0.28 2.82; H5 0.56 0.39 3.13; H6 -0.20 -1.20 2.85; Mo(s) -1.28 -0.74 -0.49; Mo(s) 1.70 -0.54 -0.46; Si(s) 0.14 1.55 0.03"}}, "run_times": ["a search for a fragment's poses with the learned potential PET-MAD (78 atoms): 171 s on 16 vCPUs (AMD EPYC).", "a search for a step's saddles with the learned potential PET-MAD (78 atoms): 327 s on 16 vCPUs (AMD EPYC).", "rev-vdW-DF2 search for a saddle and its ends in our DFT code, with the learned potential PET-MAD choosing the steps (78 atoms): 478 s on 16 vCPUs (AMD EPYC).", "rev-vdW-DF2 relaxation of a slab in our DFT code (72 atoms): 31 s on 16 vCPUs (AMD EPYC).", "rev-vdW-DF2 single point on a slab in our DFT code, with a search for lower electronic states, 3 runs (72 to 78 atoms): 19 to 885 s each on 16 vCPUs (AMD EPYC, Intel Xeon).", "r²SCAN+rVV10 single point on a slab in our DFT code, with a search for lower electronic states, 2 runs (72 to 78 atoms): 95 to 158 s each on 16 vCPUs (AMD EPYC).", "optB88-vdW single point on a slab in our DFT code, with a search for lower electronic states, 2 runs (72 to 78 atoms): 30 to 50 s each on 16 vCPUs (AMD EPYC).", "RPBE single point on a slab in our DFT code, with a search for lower electronic states, 2 runs (72 to 78 atoms): 39 to 67 s each on 16 vCPUs (AMD EPYC, Intel Xeon).", "searches for saddles and their ends with a learned potential, and not DFT (78 atoms): 45 s on one shared H100.", "rev-vdW-DF2 force constants of an adsorbate by finite differences in our DFT code (78 atoms): 1,164 s on 16 vCPUs (Intel Xeon)."]}